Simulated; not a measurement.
{"formula": "Ca2RuSbO6", "space_group": "P2_1/c", "property": "Mössbauer parameters", "of": {"nucleus": "99Ru"}, "method": {"name": "r²SCAN", "program": "dft", "known_error": "In our tests its isomer shifts missed 11 measured ones by 0.06 mm/s on average, of a range of 1.9."}, "notes": ["The parameters are for atoms at rest. Velocities are for the γ ray of 89.4 keV. The coupling is eQVzz, for the excited level's tabulated quadrupole moment Q of +231 mb (Stone, IAEA, INDC(NDS)-0833, 2021).", "The hyperfine field rests on the calculated magnetic order, leaves out its orbital and dipolar parts, which can be as large, and isn't given as a value. In our tests on two oxides, with parallel spins, it was 0.9 and 2.9 times the measured one.", "The isomer shift is against Ru metal, from the density at the nucleus by a straight line that is fitted to the measured shifts of 11 sites. Four of those are complex ions, which we calculated in salts of our own choice. We haven't compared this nucleus's calculated couplings with measured ones.", "Spin–orbit coupling is left out, which can move the gradients at and beside Sb. In our tests it moved some heavy elements' by next to nothing, and Bi's in Bi₂Se₃ by over half.", "The gradients are those of the magnetic state, whose order, uneven filling of the orbitals or slight distortion can give a site a gradient or an asymmetry that the structure's symmetry forbids.", "The gradient at Ru depends on how its open d shell is filled, which spin–orbit coupling, left out here, can change. In our tests on four salts of Fe with nearly degenerate d orbitals, the splittings were mostly 1.6 to 3 times too large.", "The remaining notes are on the crystal's structure and ground state.", "The magnetic orders were compared without spin–orbit coupling, which is strong on Ru, and can change which is lowest.", "r²SCAN can choose the wrong magnetic order, or give one to a crystal that really has none."], "caution": "The crystal's structure or ground state is in some doubt; see the notes after the results.", "structure": {"cell": {"a": 5.408, "b": 5.673, "c": 9.338, "beta": 124.3}, "sites": [["Ca", "4e", 0.232, 0.0574, 0.7503], ["Ru", "2a", 0, 0, 0], ["Sb", "2d", 0.5, 0, 0.5], ["O", "4e", 0.152, 0.1901, 0.4503], ["O", "4e", 0.2553, 0.706, 0.4474], ["O", "4e", 0.3544, 0.0382, 0.2516]], "relaxed_in": "r²SCAN", "starting_structure": "a calculated one from the Alexandria database"}, "values": {"sites": {"Ru": {"isomer_shift_mm_per_s": -0.66, "quadrupole_coupling_mm_per_s": -1.32, "Vzz_1e21_V_per_m2": -17.1, "asymmetry": 0.55, "Vzz_axis": "at 80° to its shortest bond (to O)", "contact_hyperfine_field_T": null}}}, "ground_state": {"method": "r²SCAN", "program": "dft", "energy_above_hull_meV_per_atom": 62, "magnetic_order": "antiferromagnetic"}, "notes_on_the_results": {"notes": ["At Ru the calculation gives a contact hyperfine field of size 21.0 T.", "By Löwdin's projections, Ru's d orbitals hold 6.47 electrons, and dxy + dx²−y² − (dxz + dyz)/2 − dz² is −0.61, with z along the axis of Vzz. These counts move charge from anions to cations, so they compare only between sites with like neighbours, and to about 0.03 electron. A positive imbalance makes Vzz more positive, but uneven p orbitals, which aren't counted, often outweigh it.", "The remaining notes are on the crystal's structure and ground state.", "Without a U, the gap in r²SCAN of a compound with moments on an open d shell can be several times too narrow."]}, "run_times": {"this_property": ["r²SCAN single point with electric field gradients (40 atoms, 96 k-points, spin-polarised): 2.0 min on 16 vCPUs (AMD EPYC).", "r²SCAN single point (40 atoms, 96 k-points, spin-polarised): 2.2 min on 16 vCPUs (AMD EPYC).", "Together these used 68 vCPU-minutes."]}}